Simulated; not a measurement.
{"formula": "Ge4SiS6", "space_group": "Cc", "property": "spin–orbit splittings at the band edges", "method": {"name": "r²SCAN with spin–orbit coupling", "program": "dft", "known_error": "In our tests on 11 semiconductors with no atom heavier than tellurium, r²SCAN's split-off energies were typically 5% under the measured ones (in Carrier and Wei, arXiv:cond-mat/0403409), while its gaps are usually too narrow, and its spin splittings have had only one test against measurement (Sakano et al., arXiv:1205.3005)."}, "notes": ["The bands, and so the gap, were made self-consistent with spin–orbit coupling, with no atom moved.", "Coordinates of k are in the reciprocal axes of the conventional cell.", "The remaining notes are on the crystal's structure and ground state.", "The gap in r²SCAN+rVV10 is typically 20 to 30% too narrow, by our tests."], "structure": {"cell": {"a": 13.762, "b": 6.585, "c": 12.298, "beta": 110.94}, "sites": [["Ge", "4a", 0, 0.0534, 0], ["Ge", "4a", 0.0424, 0.3742, 0.2851], ["Ge", "4a", 0.2261, 0.2797, 0.7194], ["Ge", "4a", 0.3701, 0.0943, 0.0613], ["Si", "4a", 0.3175, 0.2331, 0.2897], ["S", "4a", 0.0644, 0.2469, 0.4642], ["S", "4a", 0.2306, 0.2474, 0.11], ["S", "4a", 0.2505, 0.0004, 0.8622], ["S", "4a", 0.3068, 0.4968, 0.3863], ["S", "4a", 0.3717, 0.2288, 0.6609], ["S", "4a", 0.4812, 0.2301, 0.3225]], "relaxed_in": "r²SCAN+rVV10", "starting_structure": "a calculated one from the Alexandria database"}, "values": {"r²SCAN_gap_without_the_coupling_eV": 1.74, "r²SCAN_gap_with_the_coupling_eV": 1.72, "valence_top_at": "near k = (0.54, 0, 0.29)", "conduction_bottom_at": "near k = (0.42, 0, −0.17)", "valence_spin_splitting_meV": 23, "conduction_spin_splitting_meV": 4}, "ground_state": {"method": "r²SCAN+rVV10", "program": "dft", "energy_above_hull_meV_per_atom": 123, "magnetic_order": "none"}, "notes_on_the_results": {"notes": ["Without the coupling, neither edge is a threefold level that lies clear of the other bands, so no split-off energy is given.", "Spins at the valence edge: the band's two branches lie 23 meV apart, with their spins along [0 1 0]. The edge is a valley away from the k-points at which time reversal makes them meet, so it has no linear coefficient. Of such points the band comes nearest to the edge at the zone-boundary point k = (1, 0, 0), 97 meV lower, near which its branches part by 2αk, with α of 0.10 eV Å along [3 0 −1] and next to nothing across it.", "Spins at the conduction edge: the band's two branches lie 3.6 meV apart. The edge lies 0.191 Å⁻¹ from Γ, where time reversal makes them meet, and 8.7 meV lower than the band there. That is more than the splitting, so the edge has been moved by something else, and no linear coefficient describes it. Close to Γ the band's branches part by 2αk, with α of 0.08 eV Å along [0 1 0], under 0.05 roughly along [1 0 1], and next to nothing at right angles to both, which doesn't count as the edge's."]}, "run_times": {"this_property": ["r²SCAN single point, 2 runs (22 atoms): 8 s (24 k-points) and 10 s (81 k-points) on 16 vCPUs.", "r²SCAN single point with band energies (22 atoms, 24 k-points, bands at 65 k-points): 28 s on 16 vCPUs (AMD EPYC).", "r²SCAN single point with band energies, 2 runs (22 atoms, 24 k-points): 15 s (bands at 10 k-points) and 2.0 min (bands at 30 k-points) on 4 vCPUs.", "r²SCAN+SOC single point with band energies (22 atoms, 24 k-points, with a search for the band edges over many further k-points): 1.8 min on 16 vCPUs (AMD EPYC).", "Together these used 50 vCPU-minutes."]}}